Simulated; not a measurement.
{"formula": "V2Si2O7", "space_group": "Fd-3m", "property": "phonon spectrum", "method": {"name": "harmonic phonons by finite displacements in r²SCAN+U", "program": "The DFT code for the forces and phonopy 4.13 for the interpolation, with our own scripts for the force constants and sums", "known_error": "In our tests of r²SCAN on magnetic insulators, mostly with a U, the highest optical frequency at Γ, without any longitudinal shift, was typically 1% from the measured one and at worst 35% (17 crystals), and the entropy, which lacks the spins' part, up to 22% too low (4)."}, "notes": ["The force constants are from frozen waves at 3 distinct wavevectors, on a superlattice that is at least 12 Å across.", "The LO–TO splitting is from Born charges and ε∞ found by perturbation theory with PBEsol+U, on the crystal as relaxed in PBEsol+U, with a U of 2.4 eV on V, so the longitudinal modes and the highest frequency are less sure than the rest.", "The sums over the modes are given whether or not the crystal survives to each temperature, and leave out anharmonicity, thermal expansion and the spins' part.", "An instability between the calculated wavevectors could be missed, as could a weak one to a uniform strain.", "The Debye temperature is that of a Debye spectrum with the same mean frequency, and can lie far from the usual one, which rests on the sound waves.", "The dispersion's lines are in the reciprocal axes of the conventional cell, and run from Γ up to the wave that doubles the primitive cell. A point with * is interpolated, which is least sure for the lowest branches, and can make a real mode imaginary. At ζ = 0 the longitudinal modes have their shift for that direction.", "The remaining notes are on the crystal's structure and ground state.", "In our tests on oxides, the gap in r²SCAN with a U missed measured ones by 0.5 eV on average, and was about as often too wide as too narrow.", "r²SCAN+U can choose the wrong magnetic order, or give one to a crystal that really has none."], "structure": {"origin_choice": 2, "cell": {"a": 9.124}, "sites": [["V", "16c", 0, 0, 0], ["Si", "16d", 0.5, 0.5, 0.5], ["O", "8a", 0.125, 0.125, 0.125], ["O", "48f", 0.4226, 0.125, 0.125]], "relaxed_in": "r²SCAN+U (U = 1 eV on V)", "starting_structure": "a calculated one from the Alexandria database"}, "values": {"has_imaginary_modes": false, "highest_frequency_cm-1": 982, "optical_frequencies_at_gamma_cm-1": [72, 72, 72, 175, 175, 175, 191, 191, 286, 286, 286, 315, 315, 326, 326, 326, 359, 359, 359, 373, 373, 373, 404, 404, 432, 432, 432, 469, 478, 478, 478, 490, 490, 490, 537, 537, 537, 545, 578, 578, 578, 633, 647, 647, 647, 656, 656, 656, 674, 674, 674, 686, 686, 713, 803, 803, 803, 914, 914, 914, 926, 926, 926], "frequencies_at_zone_boundary_cm-1": {"L": [67, 117, 117, 148, 148, 191, 191, 202, 202, 228, 249, 249, 266, 272, 272, 283, 301, 301, 336, 336, 341, 343, 386, 386, 414, 423, 423, 434, 448, 455, 455, 455, 466, 520, 530, 530, 539, 539, 540, 540, 564, 564, 566, 580, 585, 585, 608, 608, 648, 670, 679, 685, 703, 703, 732, 732, 774, 785, 785, 835, 867, 867, 913, 955, 955, 977], "X": [102, 102, 144, 144, 156, 156, 165, 165, 241, 241, 276, 276, 277, 277, 291, 291, 303, 303, 323, 323, 354, 354, 377, 377, 389, 389, 398, 398, 452, 452, 501, 501, 503, 503, 505, 505, 548, 548, 549, 549, 562, 562, 579, 579, 583, 583, 585, 585, 662, 662, 668, 668, 709, 709, 758, 758, 761, 761, 808, 808, 888, 888, 907, 907, 979, 979]}, "dispersion_cm-1": {"(ζ, 0, 0)": {"ζ = 0": [0, 0, 0, 72, 72, 72, 175, 175, 191, 191, 241, 286, 286, 290, 315, 315, 326, 326, 326, 359, 359, 359, 373, 373, 373, 404, 404, 432, 432, 434, 469, 478, 478, 478, 490, 490, 535, 537, 537, 537, 545, 578, 578, 604, 633, 647, 647, 647, 656, 656, 674, 674, 674, 686, 686, 713, 756, 803, 803, 867, 914, 914, 914, 926, 926, 926], "ζ = 1/2*": [84, 84, 101, 105, 105, 175, 184, 190, 190, 217, 261, 261, 264, 290, 290, 296, 303, 315, 341, 341, 355, 356, 364, 373, 392, 411, 411, 428, 428, 439, 481, 481, 493, 499, 499, 512, 520, 532, 543, 543, 554, 577, 577, 595, 595, 602, 605, 640, 654, 671, 671, 691, 691, 695, 716, 724, 762, 785, 785, 881, 886, 895, 895, 923, 960, 960], "ζ = 1": [102, 102, 144, 144, 156, 156, 165, 165, 241, 241, 276, 276, 277, 277, 291, 291, 303, 303, 323, 323, 354, 354, 377, 377, 389, 389, 398, 398, 452, 452, 501, 501, 503, 503, 505, 505, 548, 548, 549, 549, 562, 562, 579, 579, 583, 583, 585, 585, 662, 662, 668, 668, 709, 709, 758, 758, 761, 761, 808, 808, 888, 888, 907, 907, 979, 979]}, "(ζ, ζ, 0)": {"ζ = 0": [0, 0, 0, 72, 72, 72, 175, 175, 191, 191, 241, 286, 286, 290, 315, 315, 326, 326, 326, 359, 359, 359, 373, 373, 373, 404, 404, 432, 432, 434, 469, 478, 478, 478, 490, 490, 535, 537, 537, 537, 545, 578, 578, 604, 633, 647, 647, 647, 656, 656, 674, 674, 674, 686, 686, 713, 756, 803, 803, 867, 914, 914, 914, 926, 926, 926], "ζ = 1/2*": [86, 107, 126, 134, 139, 172, 204, 209, 219, 220, 234, 258, 265, 269, 274, 289, 308, 318, 321, 336, 338, 348, 367, 371, 412, 419, 437, 438, 439, 451, 459, 480, 488, 503, 507, 519, 524, 532, 542, 560, 565, 567, 576, 576, 577, 592, 611, 630, 646, 648, 684, 699, 700, 704, 716, 733, 766, 793, 802, 819, 865, 891, 901, 946, 961, 976], "ζ = 1": [102, 102, 144, 144, 156, 156, 165, 165, 241, 241, 276, 276, 277, 277, 291, 291, 303, 303, 323, 323, 354, 354, 377, 377, 389, 389, 398, 398, 452, 452, 501, 501, 503, 503, 505, 505, 548, 548, 549, 549, 562, 562, 579, 579, 583, 583, 585, 585, 662, 662, 668, 668, 709, 709, 758, 758, 761, 761, 808, 808, 888, 888, 907, 907, 979, 979]}, "(ζ, ζ, ζ)": {"ζ = 0": [0, 0, 0, 72, 72, 72, 175, 175, 191, 191, 241, 286, 286, 290, 315, 315, 326, 326, 326, 359, 359, 359, 373, 373, 373, 404, 404, 432, 432, 434, 469, 478, 478, 478, 490, 490, 535, 537, 537, 537, 545, 578, 578, 604, 633, 647, 647, 647, 656, 656, 674, 674, 674, 686, 686, 713, 756, 803, 803, 867, 914, 914, 914, 926, 926, 926], "ζ = 1/4*": [70, 89, 89, 108, 108, 151, 183, 183, 197, 197, 267, 270, 270, 289, 291, 291, 307, 325, 325, 339, 339, 360, 373, 373, 399, 422, 422, 434, 441, 441, 446, 468, 498, 498, 507, 507, 509, 533, 542, 542, 557, 574, 574, 588, 612, 612, 639, 639, 639, 662, 677, 696, 696, 700, 702, 702, 764, 797, 797, 847, 886, 886, 914, 946, 946, 956], "ζ = 1/2": [67, 117, 117, 148, 148, 191, 191, 202, 202, 228, 249, 249, 266, 272, 272, 283, 301, 301, 336, 336, 341, 343, 386, 386, 414, 423, 423, 434, 448, 455, 455, 455, 466, 520, 530, 530, 539, 539, 540, 540, 564, 564, 566, 580, 585, 585, 608, 608, 648, 670, 679, 685, 703, 703, 732, 732, 774, 785, 785, 835, 867, 867, 913, 955, 955, 977]}}, "density_of_states": {"bin_width_cm-1": 50, "percent_of_modes": [0, 2, 5, 4, 5, 8, 8, 5, 6, 7, 9, 10, 4, 6, 5, 4, 2, 3, 3, 3]}, "mean_frequency_cm-1": 493, "mean_frequency_by_element_cm-1": {"V": 242, "Si": 532, "O": 554}, "debye_temperature_of_the_mean_frequency_K": 946, "widest_gap_cm-1": 0, "zero_point_energy_meV_per_atom": 91.7, "vibrational_free_energy_meV_per_atom": {"50 K": 92, "100 K": 91, "200 K": 86, "298 K": 76, "600 K": 15, "1000 K": -119}, "vibrational_entropy_J_per_K_mol_atoms": {"50 K": 0.4, "100 K": 2.1, "200 K": 7.1, "298 K": 12.5, "600 K": 25.9, "1000 K": 37.6}, "isochoric_heat_capacity_J_per_K_mol_atoms": {"50 K": 1.1, "100 K": 4.2, "200 K": 11.0, "298 K": 15.9, "600 K": 21.8, "1000 K": 23.7}, "isochoric_specific_heat_at_298_K_J_per_g_K": 0.646, "mean_on_site_force_constant_N_per_m": {"V": 246, "Si": 524, "O": 333}, "rms_displacement_along_one_axis_at_298_K_Å": {"V": 0.078, "Si": 0.047, "O": 0.06}, "rms_displacement_along_one_axis_at_0_K_Å": {"V": 0.043, "Si": 0.037, "O": 0.048}}, "ground_state": {"method": "r²SCAN+U", "program": "dft", "energy_above_hull_meV_per_atom": 75, "magnetic_order": "ferromagnetic"}, "notes_on_the_results": {"notes": ["The optical frequencies at Γ are without the shift of the longitudinal modes, which takes none above the highest.", "The zone's boundary is listed only where a wave doubles the cell. The softest mode there has 99% of its kinetic energy on V, and moves the atoms mostly across the wavevector. V moves furthest.", "The spectrum has no gap wider than 6 cm⁻¹.", "The forces are those of its calculated ferromagnetic order at 0 K.", "The remaining notes are on the crystal's structure and ground state.", "Another structure of this formula, one from the Materials Project in space group P-1, lies 30 meV per atom below the crystal."]}, "run_times": {"this_property": ["r²SCAN+U single point (22 atoms, 128 k-points, spin-polarised): 19 s on 4 vCPUs (AMD EPYC).", "r²SCAN+U single point, 19 runs (spin-polarised): from 23 s (22 atoms, 128 k-points) to 69 s (44 atoms, 64 k-points) on 16 vCPUs (AMD EPYC), summing to 16 min.", "PBEsol+U single point, 5 runs (22 atoms, spin-polarised): from 8 s (3×3×3 k-mesh, light settings) to 15 s (6×6×6 k-mesh) on 4 vCPUs (AMD EPYC), summing to 51 s.", "PBEsol+U search for the lowest filling of the orbitals, 2 runs (22 atoms, 16 k-points, spin-polarised, light settings): 5 s each on 4 vCPUs (AMD EPYC).", "PBEsol+U relaxation (22 atoms, 4×4×4 k-mesh, spin-polarised, 4 steps): 16 s on 4 vCPUs (AMD EPYC).", "PBEsol+U single point with band energies (22 atoms, 6×6×6 k-mesh, bands at 33 k-points, spin-polarised): 10 s on 16 vCPUs (AMD EPYC).", "PBEsol+U single point with band energies, 2 runs (22 atoms, 6×6×6 k-mesh, bands at 17 k-points, spin-polarised): 20 to 21 s each on 4 vCPUs (AMD EPYC).", "PBEsol+U DFPT permittivity and Born charges with their ground state (22 atoms, 5×5×5 k-mesh, further k-points of its own for the field's response, spin-polarised): 26 s on 16 vCPUs (AMD EPYC).", "phonopy, phonon spectrum and thermal properties from given force constants (22 atoms): 9 s on 4 vCPUs (Intel Xeon).", "phonopy, phonon density of states from given force constants (22 atoms): 5 s on 4 vCPUs (Intel Xeon).", "phonopy, phonon dispersion from given force constants (22 atoms): 3 s on 4 vCPUs (Intel Xeon).", "Together these used 4.7 vCPU-hours."]}}